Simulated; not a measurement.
{"formula": "Ni2Pd5Cu", "space_group": "I4/mmm", "property": "orbital make-up of the electronic states", "method": {"name": "r²SCAN, with Löwdin's projections of the states", "program": "our DFT code", "known_error": "In our tests on 61 crystals, our DFT code and VASP agreed within 0.05 eV on a centre and 1 point on a share nine times in ten, but another choice of orbitals often changes a share by 10 to 60% of itself, and typically moves a centre by 0.1 eV, or by 0.3 for an early metal's d and 0.7 for a metal's p."}, "notes": ["Our DFT code projects the states on free atoms' orbitals, made orthogonal by Löwdin's method, and our own script averages over energy, so counts and shares are approximate.", "A shell's centre is the mean energy of the middle 80% of its filled states, over all its element's atoms, and its marks are the means around their 10% and 90% points. Its count includes its share of the bonds, so a formally empty shell has one too.", "Energies are from the Fermi level, and states are counted down to −12 eV. A shell may have gaps between its marks, so its centre is a mean and needn't be a level. Weight in a distant band can pull a mark far out, and the centre too.", "Densities of states are of both spins, and are converged to about 5%, except beside narrow peaks and in dips. Those at the Fermi level are averaged over about 0.1 eV, so beside a steep edge they take in its tail.", "The rest of the states lies in shells that aren't named, such as most elements' outer s, or in no orbital, as between the atoms. Most metals' empty p shells aren't projected on, so their neighbours' counts and shares take in part of that weight.", "The remaining notes are on the crystal's structure and ground state.", "r²SCAN can give a metal moments that are too large, or that the real one lacks, and can choose the wrong order."], "caution": "The crystal's structure or ground state is in some doubt; see the notes after the results.", "structure": {"cell": {"a": 6.244, "c": 5.653}, "sites": [["Ni", "4c", 0, 0.5, 0], ["Pd", "2a", 0, 0, 0], ["Pd", "8f", 0.25, 0.25, 0.25], ["Cu", "2b", 0, 0, 0.5]], "relaxed_in": "r²SCAN", "starting_structure": "a calculated one from the Alexandria database"}, "values": {"filled_shells": {"Ni 3d": {"electrons_per_atom": 8.7, "centre_eV": -2.06, "lower_mark_eV": -4.0, "upper_mark_eV": -0.5}, "Pd 4d": {"electrons_per_atom": 9.4, "centre_eV": -2.74, "lower_mark_eV": -4.8, "upper_mark_eV": -0.7}, "Cu 3d": {"electrons_per_atom": 9.8, "centre_eV": -2.09, "lower_mark_eV": -3.8, "upper_mark_eV": -0.9}}, "states_at_the_fermi_level_per_eV_per_atom": 0.71, "mean_states_per_eV_per_atom_in_ranges_from_the_fermi_level": {"−1.5 to 0 eV": 1.99, "−0.3 to 0 eV": 0.95, "0 to 0.3 eV": 0.67, "0 to 1.5 eV": 0.48}, "shares_at_the_fermi_level_percent": {"Pd 4d": 45, "Ni 3d": 36, "Cu 3d": 4, "the rest": 15}, "states_at_the_fermi_level_per_eV_per_atom_of_its_element": {"Ni 3d": 1.04, "Pd 4d": 0.51, "Cu 3d": 0.22}}, "ground_state": {"method": "r²SCAN", "program": "our DFT code", "energy_above_hull_meV_per_atom": 93, "magnetic_order": "antiferromagnetic", "kind_of_order_is_decided_in_this_method": false}, "notes_on_the_results": {"notes": ["Within 1.5 eV of the Fermi level the density of states, per eV and atom and averaged over about 0.1 eV, is highest (3.15) at −1.05 eV. It stays above half of that from −2.08 to −0.48 eV, which reaches beyond those 1.5 eV. Within 1.5 eV of the Fermi level it is lowest (0.25) at +1.35 eV.", "The remaining notes are on the crystal's structure and ground state.", "The magnetic order is undecided, since the lowest states are too close to rank with confidence.", "In its magnetic order, a distortion strains the crystal by up to 0.2%, which is averaged out in the structure that is given."]}, "run_times": {"this_property": ["Our DFT code, r²SCAN single point with density of states (16 atoms, 256 k-points, 1,568-point k-mesh for the density of states, spin-polarised): 7.2 min on 16 vCPUs (AMD EPYC)."]}}